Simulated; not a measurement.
{"formula": "Ba5Si2Sb", "space_group": "I4/mcm", "property": "plasma frequency and Fermi velocity", "method": {"name": "r²SCAN", "program": "The DFT code and BoltzTraP2 26.3.1", "known_error": "In our tests on 28 metals, its plasma frequencies missed the measured ones by 13% in the median and were mostly too high, most of all in the magnets Fe and FeSn, at 1.7 and 2.6 times the measured."}, "notes": ["BoltzTraP2 interpolated the bands from 1573 irreducible k-points. The sums over the Fermi surface are at 300 K, without spin–orbit coupling, averaged over magnetic domains. The plasma frequency is Drude's, unscreened. All electrons are taken to have one mean free path λ, which isn't calculated. Correlations that make electrons heavier are left out.", "These are the figures of the magnetic order that is given, and can change much with that order."], "caution": "Some of these results are doubtful; see the notes after them.", "structure": {"cell": {"a": 8.767, "c": 16.255}, "sites": [["Ba", "4c", 0, 0, 0], ["Ba", "16l", 0.1749, 0.6749, 0.1403], ["Si", "8h", 0.3978, 0.8978, 0], ["Sb", "4a", 0, 0, 0.25]], "relaxed_in": "r²SCAN", "starting_structure": "a calculated one from the Alexandria database"}, "values": {"plasma_frequency_eV": 0.23, "rms_fermi_velocity_1e5_m_per_s": 2.46, "resistivity_times_mean_free_path_1e-16_ohm_m2": null, "lowest_plasma_frequency_eV": 0.16, "highest_plasma_frequency_eV": 0.26, "resistivity_times_mean_free_path_along_best_axis_1e-16_ohm_m2": null, "resistivity_times_mean_free_path_along_worst_axis_1e-16_ohm_m2": null}, "ground_state": {"method": "r²SCAN", "program": "dft", "energy_above_hull_meV_per_atom": 0, "magnetic_order": "antiferromagnetic"}, "notes_on_the_results": {"notes": ["The plasma frequency is 0.26 eV in the ab plane and 0.16 along c, with a root mean square of 0.23. On their own k-mesh, these sums have 0.014 states per eV and atom at the Fermi level.", "The resistivity times λ is 1900 × 10⁻¹⁶ Ω m² in the ab plane and 4400 along c, with a harmonic mean of 2300. A product of over 999 isn't given as a value, since it is only rough, and the k-mesh's noise can make it far too low.", "A plasma frequency under 0.2 eV may be mostly the k-mesh's noise.", "In this method it has few carriers, whose number rests on a slight overlap of the bands, so these figures are only rough.", "The remaining notes are on the crystal's structure and ground state.", "Each spin is spread over several atoms or lies between them. The spin density's absolute value adds up to 0.89 μB per formula unit, and the moments within atomic spheres, without their signs, to 0.15. The state that counts as parallel spins has a net moment of 1.00 μB per formula unit. DFT often gives a metal weak moments that the real one lacks, so this one's may not be real."]}, "run_times": {"this_property": ["r²SCAN single point with band energies, 15 runs (32 atoms, 54 k-points, spin-polarised): from 2.7 min (bands at 18 k-points) to 32 min (bands at 320 k-points) on 16 vCPUs (Intel Xeon), summing to 2.2 h.", "BoltzTraP2, band interpolation and Boltzmann transport, 6 runs (32 atoms, 18 bands): from 4 s (18 irreducible k-points) to 28 s (1,573 irreducible k-points) on 4 vCPUs, summing to 54 s.", "Together these used 35 vCPU-hours."]}}